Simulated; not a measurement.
{"formula": "V4MoSb4", "space_group": "I4/m", "property": "relaxed structure and formation energy", "method": {"name": "r²SCAN", "program": "dft", "known_error": "On magnetic metals in our tests, it missed measured formation enthalpies by 0.08 eV per atom and volumes by 2% on average. Its competing phases and elements may have used any of our builds. Put on one zero, their energies agreed within 0.13 meV per atom in nine of ten, but about one magnetic run in fifty ended in another state."}, "notes": ["A learned potential took the relaxation's first steps, and DFT finished it. No distortion of lower symmetry was looked for, except any that an order of spins or orbitals brings, so the crystal may be unstable against one.", "The values with spin–orbit coupling rest on a further run, with no atom moved and the spins started along c. All the others leave it out.", "The hull is built from a list of measured and predicted phases of these elements, in the same method. Most of those were relaxed by a learned potential and then loosely by DFT, which in a few left the potential's cell as it was.", "In our tests the cohesive energies of 22 transition metals missed by 0.4 eV per atom on average, and a compound carries its elements' errors in proportion.", "The states at the Fermi level are averaged over about 0.1 eV.", "The formation energy is relative to bcc V, bcc Mo and rhombohedral Sb.", "Our list of phases has no other structure of this formula, so none was compared.", "r²SCAN can give a metal moments that are too large, or that the real one lacks, and can choose the wrong order."], "structure": {"cell": {"a": 10.113, "c": 3.444}, "sites": [["V", "8h", 0.3166, 0.3895, 0], ["Mo", "2a", 0, 0, 0], ["Sb", "8h", 0.067, 0.287, 0]], "relaxed_in": "r²SCAN", "before_relaxation": {"source": "a calculated one, made by putting other elements into a structure from the Materials Project or the Crystallography Open Database and relaxing it with the learned potential PET-OMat", "space_group": "I4/m", "cell": {"a": 9.908, "c": 3.482}, "sites": [["V", "8h", 0.3176, 0.3871, 0], ["Mo", "2a", 0, 0, 0], ["Sb", "8h", 0.0636, 0.2909, 0]]}}, "values": {"formation_energy_eV_per_atom": -0.185, "energy_above_hull_meV_per_atom": 60, "cohesive_energy_eV_per_atom": 4.02, "band_gap_eV": 0.0, "states_at_fermi_level_per_eV_per_atom": 0.87, "unenhanced_sommerfeld_coefficient_mJ_per_K2_per_mol_of_atoms": 2.05, "density_g_per_cm3": 7.42, "volume_Å3_per_atom": 19.57, "magnetic_order": "antiferromagnetic", "kind_of_order_is_decided_in_this_method": true, "net_moment_μB_per_formula_unit": 0.0, "formation_energy_with_spin_orbit_eV_per_atom": -0.183, "band_gap_with_spin_orbit_eV": 0.0, "states_at_fermi_level_with_spin_orbit_per_eV_per_atom": 0.87, "dimensions_of_bonding": 3, "is_polar": false, "nearest_neighbours_Å": {"V–Sb": 2.7, "V–Mo": 2.77}, "neighbours": {"V": "5 Sb (2 at 2.70, 1 at 2.73 and 2 at 2.75 Å), 2 Mo at 2.77 Å and 2 V at 3.06 Å", "Mo": "8 V at 2.77 Å and 4 Sb at 2.98 Å [cuboctahedron]", "Sb": "5 V (2 at 2.70, 1 at 2.73 and 2 at 2.75 Å) and 1 Mo at 2.98 Å"}, "shortest_distances_of_other_pairs_Å": {"Mo–Mo": 3.44, "Sb–Sb": 3.44}, "lowest_mixture_of_other_formulas": [{"formula": "VSb", "space_group": "Cmcm", "share_of_atoms": 0.808, "formation_energy_eV_per_atom": -0.275, "structure_is_from": "the Materials Project"}, {"formula": "VMo11", "space_group": "Immm", "share_of_atoms": 0.121, "formation_energy_eV_per_atom": -0.041, "structure_is_by_analogy": true}, {"formula": "V3Sb4", "space_group": "C2/m", "share_of_atoms": 0.071, "formation_energy_eV_per_atom": -0.247, "structure_is_from": "Alexandria"}], "energy_above_that_mixture_meV_per_atom": 60}, "run_times": {"relaxation_and_ground_state": ["r²SCAN single point (9 atoms, 81 k-points, spin-polarised): 31 s on 4 vCPUs (AMD EPYC).", "r²SCAN relaxation, 3 runs (spin-polarised): from 16 s (18 atoms, 108 k-points, 4 steps) to 38 s (9 atoms, 324 k-points, 11 steps) on 16 vCPUs (AMD EPYC), summing to 82 s.", "r²SCAN single point, 4 runs (9 atoms, light settings): from 11 s (324 k-points) to 22 s (320 k-points, spin-polarised) on 4 vCPUs (AMD EPYC), summing to 73 s.", "r²SCAN single point, 12 runs (spin-polarised): from 11 s (18 atoms, 162 k-points, light settings) to 2.5 min (18 atoms, 160 k-points, light settings) on 16 vCPUs (AMD EPYC), summing to 6.2 min.", "r²SCAN single point with band energies (18 atoms, 252 k-points, bands at 111 k-points, spin-polarised): 45 s on 16 vCPUs (AMD EPYC).", "r²SCAN single point with density of states (18 atoms, 81 k-points, 648-point k-mesh for the density of states, spin-polarised): 30 s on 16 vCPUs (AMD EPYC).", "r²SCAN+SOC single point with density of states (18 atoms, 81 k-points, 648-point k-mesh for the density of states): 1.8 min on 16 vCPUs (AMD EPYC).", "Together these used 3.0 vCPU-hours."]}}